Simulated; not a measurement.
{"formula": "Sc4Pd2CuGa", "space_group": "R-3m", "property": "Bader charges", "method": {"name": "r²SCAN, with Bader's analysis of the density", "program": "our DFT code", "known_error": "In our tests on over 100 crystals, our DFT code's and VASP's mean charges of an element differed by 0.01 e in the median, and by about 0.3 e at most, in perchlorates, where our DFT code's match a calculation with all the electrons."}, "notes": ["A Bader charge is not an oxidation state: in a salt it's usually smaller, and in an alloy it also counts how the atoms share the space.", "Our own script averages the atoms' charges, and gives any maximum of the density on a bond between two like atoms of a non-metal or metalloid to those atoms.", "Electrons between the atoms, as in an electride, count as an atom's unless the density has a maximum there."], "values": {"mean_charges_e": {"Sc": 1.54, "Pd": -1.82, "Cu": -1.28, "Ga": -1.25}, "mean_basin_volumes_Å3": {"Sc": 11.3, "Pd": 26.5, "Cu": 21.5, "Ga": 23.5}}, "structure": {"cell": {"a": 4.659, "c": 22.881}, "sites": [["Sc", "6c", 0, 0, 0.122], ["Sc", "6c", 0, 0, 0.3726], ["Pd", "6c", 0, 0, 0.2473], ["Cu", "3a", 0, 0, 0], ["Ga", "3b", 0, 0, 0.5]], "relaxed_in": "r²SCAN", "starting_structure": "a calculated one from the Alexandria database"}, "ground_state": {"method": "r²SCAN", "program": "our DFT code", "energy_above_hull_meV_per_atom": 15, "magnetic_order": "none"}, "run_times": {"this_property": ["Our DFT code, r²SCAN single point with Bader charges (8 atoms, 784 k-points): 28 s on 4 vCPUs (AMD EPYC)."]}}